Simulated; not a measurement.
{"formula": "Cu3Si", "space_group": "I4/mmm", "property": "plasma frequency and Fermi velocity", "method": {"name": "r²SCAN", "program": "The DFT code and BoltzTraP2 26.3.1", "known_error": "In our tests on 28 metals, its plasma frequencies missed the measured ones by 13% in the median and were mostly too high, most of all in the magnets Fe and FeSn, at 1.7 and 2.6 times the measured."}, "notes": ["BoltzTraP2 interpolated the bands from 212 irreducible k-points. The sums over the Fermi surface are at 300 K, without spin–orbit coupling. The plasma frequency is Drude's, unscreened. All electrons are taken to have one mean free path λ, which isn't calculated. Correlations that make electrons heavier are left out."], "caution": "The crystal's structure or ground state is in some doubt; see the notes after the results.", "values": {"plasma_frequency_eV": 7.92, "rms_fermi_velocity_1e5_m_per_s": 9.83, "resistivity_times_mean_free_path_1e-16_ohm_m2": 8.21, "lowest_plasma_frequency_eV": 7.88, "highest_plasma_frequency_eV": 8.0, "resistivity_times_mean_free_path_along_best_axis_1e-16_ohm_m2": 8.08, "resistivity_times_mean_free_path_along_worst_axis_1e-16_ohm_m2": 8.28}, "structure": {"cell": {"a": 3.599, "c": 14.343}, "sites": [["Cu", "4c", 0, 0.5, 0], ["Cu", "4d", 0, 0.5, 0.25], ["Cu", "4e", 0, 0, 0.1235], ["Si", "4e", 0, 0, 0.3733]], "relaxed_in": "r²SCAN", "starting_structure": "a calculated one from the Alexandria database"}, "ground_state": {"method": "r²SCAN", "program": "dft", "energy_above_hull_meV_per_atom": 36, "magnetic_order": "none"}, "notes_on_the_results": {"notes": ["The plasma frequency is 7.88 eV in the ab plane and 8.00 along c, with a root mean square of 7.92.", "The resistivity times λ is 8.28 × 10⁻¹⁶ Ω m² in the ab plane and 8.08 along c, with a harmonic mean of 8.21.", "The remaining notes are on the crystal's structure and ground state.", "Another structure of this formula, one built by analogy in space group Pmmn, lies 24 meV per atom below the crystal."]}, "run_times": {"this_property": ["r²SCAN single point with band energies, 2 runs (8 atoms, 512 k-points): 12 s (bands at 87 k-points) and 17 s (bands at 212 k-points) on 4 vCPUs (AMD EPYC).", "r²SCAN single point with band energies (8 atoms, 512 k-points, bands at 320 k-points): 9 s on 16 vCPUs (AMD EPYC).", "BoltzTraP2, band interpolation and Boltzmann transport, 2 runs (8 atoms, 5 bands): 13 s (87 irreducible k-points) and 13 s (212 irreducible k-points) on 4 vCPUs (Intel Xeon).", "Together these used 6.1 vCPU-minutes."]}}